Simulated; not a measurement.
{"formula": "Sc5SeS4", "space_group": "R-3m", "property": "phonon-limited electrical resistivity", "method": {"name": "Harmonic phonons and their coupling to the electrons by linear response in r²SCAN, without spin–orbit coupling, and then the Boltzmann equation, whose result our own script scales to the converged plasma energy", "program": "dft", "known_error": "In our tests it gave 0.35 to 1.6 times the measured resistivities of 37 compounds, and typically 0.85 times."}, "notes": ["Se and S are ordered here on sites with like surroundings, over which a real sample may mix them at random. The resistivity is the ordered model's. Scattering by disorder is left out, and can far outweigh the phonons', so the disordered alloy's may be many times higher.", "The mesh of phonons stands for a supercell 15 Å wide. The electrons' smearing of 0.4 eV, with which the phonons were calculated, can hide a weak charge-density wave. For the sums over the Fermi surface, the phonons and their coupling were interpolated onto a much denser mesh.", "The resistivity that is given without an axis is the inverse of the conductivity's mean over directions, the mean free path is a mean too, and the plasma energy a root mean square.", "Spin fluctuations are left out, and if they are strong here they would add to the resistivity.", "In our tests on 20 superconductors, λ in r²SCAN was typically 1.5 times the value inferred from experiment."], "caution": "Some of these results are doubtful; see the notes after them.", "structure": {"cell": {"a": 3.717, "c": 45.606}, "sites": [["Sc", "3a", 0, 0, 0], ["Sc", "6c", 0, 0, 0.2045], ["Sc", "6c", 0, 0, 0.3995], ["Se", "3b", 0, 0, 0.5], ["S", "6c", 0, 0, 0.098], ["S", "6c", 0, 0, 0.3006]], "relaxed_in": "r²SCAN", "starting_structure": "a calculated one from the Alexandria database"}, "values": {"resistivity_300K_microohm_cm": 51, "resistivity_by_axis_300K_microohm_cm": {"a": 45, "c": 68}, "resistivity_rise_300K_percent_per_K": 0.36, "resistivity_77K_microohm_cm": 8.3, "resistivity_of_8nm_wire_along_best_of_three_axes_300K_microohm_cm": 56, "current_weighted_mean_free_path_300K_nm": 2.4, "drude_lifetime_300K_fs": 4.0, "electronic_thermal_conductivity_by_wiedemann_franz_300K_W_per_m_K": 14, "plasma_energy_eV": 4.9, "plasma_energy_by_axis_eV": {"a": 5.3, "c": 4.0}, "root_mean_square_fermi_speed_1e6_m_per_s": 0.54, "states_of_both_spins_at_fermi_level_per_eV_per_atom": 0.58, "electron_phonon_coupling_lambda": 0.84, "transport_electron_phonon_coupling": 1.09, "phonon_energy_below_which_half_of_the_transport_coupling_lies_meV": 15, "phonon_energy_below_which_half_of_the_resistivity_at_77K_lies_meV": 14}, "ground_state": {"method": "r²SCAN", "program": "dft", "energy_above_hull_meV_per_atom": 33, "magnetic_order": "none"}, "notes_on_the_results": {"notes": ["In μΩ cm, the resistivity is 1207 times the transport coupling, λ_tr, over the square of the plasma energy in eV, times 0.96 for how fully 300 K excites the phonons, and times 0.97 for the rest: the current favours the states that scatter least, and the bands change within kT of the Fermi level. The rise with temperature and the value at 77 K are by Ziman's formula, which at 77 K lay 10 to 80% above the full Boltzmann equation in our tests.", "The mean free path is so short that a real crystal's resistivity would begin to saturate, below the value given. The wire is a square one along a, the best of three directions at right angles, whose walls scatter every electron diffusely. Wires in other directions may differ: in our two tests on cubic metals, they gave up to 7% more in NiAl, and about twice as much in ReO₃.", "The mean free path isn't scaled to the converged plasma energy, and its convergence with the mesh for the Fermi surface wasn't checked. With an eighth of the points on the mesh for the Fermi surface, the resistivity comes out 5% lower, and changes by up to 6% along single directions, and the wire's differs by 9%. That is usually mostly the coarser mesh's own error, and no error bar. The full mesh's density of states is within 3% of the converged one. The phonons' own mesh wasn't refined. At q = (0, 0, 1.5) and q = (0.5, 0, 0.5) in the reciprocal axes of the cell that is given, where a distortion would double the primitive cell, the phonons are merely interpolated, so an instability there could be missed."]}, "run_times": {"this_property": ["r²SCAN single point, 2 runs (10 atoms): 3 s (64 k-points) and 11 s (675 k-points) on 4 vCPUs (Intel Xeon 6975P-C).", "r²SCAN relaxation (10 atoms, 200 k-points, 4 steps): 20 s on 4 vCPUs (Intel Xeon).", "r²SCAN DFPT electron–phonon coupling with its ground state, Boltzmann resistivity and Eliashberg equations (10 atoms, 128 k-points, 16-point q-mesh, 3,456-point fine k- and q-mesh): 2.4 h on 60 vCPUs (Intel Xeon).", "Together these used 144 vCPU-hours."]}}